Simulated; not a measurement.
{"material": "amorphous Sn₅₃Zn₃₀In₁₇ oxide", "nominal_atomic_percent": {"In": 6.5, "O": 61.76, "Sn": 20.27, "Zn": 11.47}, "how_its_cells_were_made": "The learned potential PET-MAD-S 1.6 cooled 6 melts of about 99 atoms (starting temperature 3300 to 4000 K) at 73 to 88 K/ps, with its pressure corrected to DFT's, to 45% of their starting temperature, and then to 300 K in a few ps. VASP, in r²SCAN+rVV10 without spin, then relaxed each glass's atoms and volume at 0 K. Springs kept the hot anions from pairing. So fast a quench leaves more disorder than a real glass has, and the composition may really crystallise or unmix.", "cell": "Number 4 of 6. One cell's values scatter about the glass's.", "atoms_in_the_cell": {"In": 6, "O": 63, "Sn": 21, "Zn": 12}, "structure": {"method": "A learned potential's quench, last relaxed in r²SCAN+rVV10 by our DFT code.", "cubic_cell_side_angstrom": 10.791, "positions_angstrom": {"In": [[6.68, 4.46, 8.76], [9.65, 4.36, 7.36], [2.2, 7.93, 0.27], [2.67, 9.97, 8.48], [4.42, 10.61, 0.56], [8.22, 1.35, 6.24]], "O": [[1.09, 9.14, 9.67], [6.83, 0.08, 5.27], [6.51, 10.23, 7.88], [6.56, 0.32, 10.29], [2.55, 2.72, 6.32], [7.72, 2.85, 4.65], [4.94, 6.3, 1.74], [4.16, 7.62, 7.23], [3.04, 3.7, 1.59], [10.44, 5.75, 2.92], [10.23, 2.65, 3.57], [4.01, 0.07, 4.02], [8.15, 4.37, 2.36], [6.69, 8.08, 3.35], [2.34, 6.0, 0.9], [2.02, 3.72, 3.9], [9.24, 8.76, 3.06], [3.81, 8.9, 10.03], [2.68, 5.57, 6.35], [1.46, 9.13, 4.25], [6.05, 2.66, 9.54], [5.81, 9.01, 1.1], [4.69, 2.63, 4.43], [7.72, 3.35, 7.19], [0.97, 0.16, 7.49], [1.55, 0.81, 4.8], [7.14, 8.15, 6.03], [10.24, 2.18, 6.64], [3.98, 10.49, 6.93], [8.69, 1.99, 1.11], [10.1, 8.25, 5.34], [1.93, 6.66, 3.79], [0.61, 1.0, 10.29], [9.56, 0.14, 4.91], [7.89, 6.94, 1.09], [10.55, 6.31, 7.16], [10.54, 4.43, 5.44], [3.12, 4.31, 9.49], [5.37, 5.13, 4.6], [2.84, 1.02, 1.59], [4.4, 7.98, 4.62], [5.38, 1.98, 6.77], [2.11, 6.65, 9.06], [8.86, 0.77, 8.35], [5.16, 5.98, 9.72], [10.78, 3.56, 8.91], [0.33, 0.34, 2.17], [5.74, 3.85, 1.09], [10.47, 6.55, 10.02], [7.22, 8.06, 9.47], [8.14, 5.94, 8.08], [8.95, 9.61, 0.15], [1.58, 8.55, 6.86], [0.67, 8.45, 1.55], [3.28, 9.15, 1.94], [3.77, 0.75, 9.52], [8.1, 4.61, 10.34], [5.27, 4.72, 7.27], [7.71, 10.74, 2.63], [8.17, 5.8, 5.22], [0.5, 3.88, 0.93], [5.49, 1.25, 1.85], [9.44, 8.68, 8.02]], "Sn": [[6.16, 3.64, 5.71], [0.45, 7.64, 8.45], [0.83, 2.72, 5.2], [8.82, 7.23, 6.58], [1.5, 4.96, 2.44], [9.1, 4.41, 4.05], [2.19, 10.58, 3.04], [7.8, 8.85, 1.69], [8.03, 9.89, 9.16], [4.1, 4.89, 0.39], [3.74, 1.24, 5.66], [10.73, 1.56, 8.54], [4.8, 8.05, 2.67], [8.51, 6.57, 10.04], [0.39, 10.0, 5.78], [5.47, 1.02, 8.53], [3.72, 5.77, 8.1], [0.12, 7.71, 3.34], [2.76, 7.42, 5.58], [6.78, 2.14, 0.57], [9.38, 0.99, 2.88]], "Zn": [[9.37, 3.88, 0.89], [1.43, 2.14, 0.82], [6.34, 6.74, 4.87], [3.48, 4.35, 5.06], [5.45, 7.89, 10.12], [6.73, 5.46, 1.84], [6.01, 0.6, 3.64], [1.17, 4.85, 9.94], [0.04, 10.06, 0.43], [5.47, 9.04, 6.67], [7.99, 9.4, 4.59], [4.15, 2.53, 2.54]]}}, "density": {"method": "The volume that VASP's r²SCAN+rVV10 gave after the learned potential's quench.", "known_error": "It was 4% from the measured density (root mean square) in 45 oxide glasses and dense films.", "g_per_cm3": 6.57}, "thermal_conductivity": {"method": "Calculated by the harmonic theory of Allen and Feldman, in r²SCAN+rVV10 without spin, by our plane-wave PAW DFT code. That relaxed the cell's atoms again at its volume, to 0.003 eV/Å, and found its force constants by perturbation theory, at 500 eV and Γ. They were interpolated to 4×4×4 wavevectors, with the long-ranged forces of the Born charges. A mode's diffusivity sums its couplings to the others by the heat flux, and we gave that sum's delta function a Gaussian's standard deviation of 0.99 meV, which is four spacings of the lower half of the modes. The modes have Bose–Einstein statistics, and the structure is frozen at every temperature. Anharmonicity, the long free paths of sound waves, any electrons' heat and a film's interfaces are left out.", "known_error": "It usually reads low, and it failed its check on films. For about 55 bulk oxide glasses at room temperature, it gave a median 0.8 of the measured value, and 0.65 to 1.1 for eight in ten. About a quarter of those were measured as diffusivities, which we multiplied by our own heat capacities. For 19 oxide and nitride films the median was 0.8 too, but that range was 0.5 to 1.6, and it predicted the changes between one laboratory's films no better than assuming none. In–Zn and In–Ga–Zn oxides read 0.45 to 0.75, and no oxide of Hf or Zr could be checked. Other temperatures are nearly unchecked, and the cold values can be much lower still, as Si₃N₄'s was at 100 K.", "at_300_k_w_per_m_k": 0.88, "along_x_y_and_z_at_300_k_w_per_m_k": [0.89, 0.863, 0.886], "by_temperature_w_per_m_k": {"100 K": 0.474, "150 K": 0.635, "200 K": 0.747, "250 K": 0.825, "300 K": 0.88, "400 K": 0.946, "500 K": 0.981, "600 K": 1.0}}, "dielectric_response": {"method": "Perturbation theory in r²SCAN+rVV10 by our DFT code, on a shifted 2×2×2 mesh, with the ions' part from the harmonic modes at Γ. One soft mode can dominate that part in a cell.", "known_error": "These weren't themselves checked against measurements. In 356 oxide cells both constants were a median 2% above those of a method in VASP, whose static constant erred by about 25% against measured oxides. That one was 1.6 to 1.8 times too high for five of nine films with much La or Zr, and only 0.4 to 0.6 of the four highest measured constants, those of Nb₂O₅, SrTa₂O₆, LaLuO₃ and a bismuth borate.", "electronic_dielectric_constant": 4.39, "static_dielectric_constant": 20.1, "mean_born_charges_e": {"In": 3.33, "O": -2.1, "Sn": 4.05, "Zn": 2.27}}, "run_times": ["r²SCAN+rVV10 relaxation, perturbation theory with a field and Allen–Feldman sums in our DFT code (102 atoms): 707 s on 16 vCPUs (AMD EPYC)."]}